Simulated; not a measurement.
{"formula": "FeI2", "space_group": "P-3m1", "property": "a calculation that gave no result", "of": "relaxed structure and ground state", "method": {"name": "r²SCAN", "program": "ABINIT 10.8.3", "in_general": "The crystal is relaxed with density functional theory in ABINIT, a plane-wave PAW code, using r²SCAN, a meta-GGA functional, with spin. DFT starts from a learned potential's guess (PET-MAD or PET-OMat) where that lies near the starting structure, and from the starting structure too where the guess goes far. A few collinear magnetic orders are tried wherever a moment survives, and the relaxation keeps the starting symmetry unless such an order lowers it. All this is at 0 K, for perfectly ordered crystals, without zero-point energy, spin–orbit coupling, a Hubbard U or long-range dispersion forces. ABINIT's PAW files are the JTH set, which was made with PBE."}, "notes": ["Its times may leave out other runs that it had begun."], "structure": {"relaxed_in": null, "starting_structure": "a calculated one from the Materials Project", "before_relaxation": {"space_group": "P-3m1", "cell": {"a": 4.038, "c": 7.041}, "sites": [["Fe", "1a", 0, 0, 0], ["I", "2d", "1/3", "2/3", 0.2272]]}}, "notes_on_the_results": {"notes": ["The electrons did not reach self-consistency."]}, "run_times": {"this_calculation": ["ABINIT, r²SCAN single point, 12 runs (light settings): from 30 s (3 atoms, 196 k-points) to 2.3 h (12 atoms, 48 k-points, spin-polarised) on 16 vCPUs, summing to 3.9 h.", "The learned potential PET-OMat, finite-difference Hessian to precondition DFT's relaxation, 8 runs: from 9 s (6 atoms) to 14 s (3 atoms) on 4 vCPUs (AMD EPYC), summing to 84 s.", "ABINIT, r²SCAN relaxation, 8 runs (spin-polarised): from 8.8 min (3 atoms, 96 k-points, 4 steps) to 5.5 h (12 atoms, 30 k-points, 6 steps) on 16 vCPUs, summing to 11 h.", "ABINIT, r²SCAN single point, with its SCF unconverged, 8 runs (spin-polarised, light settings): from 77 min (6 atoms, 72 k-points) to 4.7 h (12 atoms, 48 k-points) on 16 vCPUs, summing to 20 h.", "ABINIT, check of an input that wasn't run, unfinished, 6 runs: 1 to 2 s each on 16 vCPUs, summing to 8 s.", "ABINIT, r²SCAN relaxation, with its SCF unconverged (6 atoms, 90 k-points, spin-polarised): 3.3 h on 16 vCPUs (Intel Xeon).", "ABINIT, r²SCAN single point with band energies, with its SCF unconverged, 2 runs (6 atoms, 90 k-points, spin-polarised): 80 to 85 min each on 16 vCPUs (AMD EPYC).", "Together these used 653 vCPU-hours."]}}